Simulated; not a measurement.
{"formula": "Mg14MnVO16", "space_group": "P4/mmm", "property": "shifts of the vibrations at Γ with pressure", "method": {"name": "harmonic modes at Γ, from force constants by displacements in r²SCAN+U, in cells with 2% less and more volume, with the shape and atoms relaxed, in the same magnetic order", "program": "The DFT code, with our own scripts for the modes and their slopes", "known_error": "We haven't tested a magnet's slopes against measurement, but in 14 insulators without moments, half of 62 measured slopes, all under 10 cm⁻¹ per GPa, were met within 0.4."}, "notes": ["A Grüneisen parameter is −d ln ν/d ln V, and a slope is that times the frequency over the bulk modulus, both at zero pressure and 0 K.", "Polar modes are taken at their transverse frequencies.", "In our tests, two codes' Grüneisen parameters differed by up to 0.15 for lines above 170 cm⁻¹, and mostly by up to 0.4 for those from 90 to 150, and none under 90 was compared.", "The remaining notes are on the crystal's structure and ground state.", "In our tests on oxides, the gap in r²SCAN with a U missed measured ones by 0.5 eV on average, and was about as often too wide as too narrow.", "r²SCAN+U can choose the wrong magnetic order, or give one to a crystal that really has none."], "caution": "The crystal's structure or ground state is in some doubt; see the notes after the results.", "values": {"highest_mode_slope_cm-1_per_GPa": 3.5, "highest_mode_gruneisen_parameter": 0.92, "least_gruneisen_parameter_of_modes_from_50_cm-1": 0.35, "modes": [{"frequency_cm-1": 171, "symmetry": "A2u", "allowed_in": "infrared", "gruneisen_parameter": 0.41, "slope_cm-1_per_GPa": 0.4, "kinetic_energy_and_motion": "Mn 50%, V 19%, O 17%"}, {"frequency_cm-1": 183, "symmetry": "Eu", "allowed_in": "infrared", "gruneisen_parameter": 0.72, "slope_cm-1_per_GPa": 0.8, "kinetic_energy_and_motion": "Mn 51%, Mg 25%"}, {"frequency_cm-1": 205, "symmetry": "B2g", "allowed_in": "Raman", "gruneisen_parameter": 0.35, "slope_cm-1_per_GPa": 0.4, "kinetic_energy_and_motion": "Mg 69%, O 31%"}, {"frequency_cm-1": 213, "symmetry": "Eg", "allowed_in": "Raman", "gruneisen_parameter": 0.46, "slope_cm-1_per_GPa": 0.6, "kinetic_energy_and_motion": "Mg 72%, O 28%"}, {"frequency_cm-1": 216, "symmetry": "B2u", "allowed_in": "neither Raman nor infrared", "gruneisen_parameter": 0.49, "slope_cm-1_per_GPa": 0.6, "kinetic_energy_and_motion": "Mg 74%, O 26%"}, {"frequency_cm-1": 220, "symmetry": "A2g", "allowed_in": "neither Raman nor infrared", "gruneisen_parameter": 0.55, "slope_cm-1_per_GPa": 0.7, "kinetic_energy_and_motion": "Mg 74%, O 26%"}, {"frequency_cm-1": 229, "symmetry": "A2u", "allowed_in": "infrared", "gruneisen_parameter": 0.42, "slope_cm-1_per_GPa": 0.6, "kinetic_energy_and_motion": "V 40%, Mn 23%, O 19%"}, {"frequency_cm-1": 231, "symmetry": "Eu", "allowed_in": "infrared", "gruneisen_parameter": 1.31, "slope_cm-1_per_GPa": 1.8, "kinetic_energy_and_motion": "Mg 34%, V 31%, Mn 21%"}, {"frequency_cm-1": 254, "symmetry": "A2g", "allowed_in": "neither Raman nor infrared", "gruneisen_parameter": 2.56, "slope_cm-1_per_GPa": 3.9, "kinetic_energy_and_motion": "Mg 90%"}, {"frequency_cm-1": 260, "symmetry": "B1g", "allowed_in": "Raman", "gruneisen_parameter": 2.36, "slope_cm-1_per_GPa": 3.7, "kinetic_energy_and_motion": "Mg 97%"}, {"frequency_cm-1": 277, "symmetry": "Eu", "allowed_in": "infrared", "gruneisen_parameter": 1.52, "slope_cm-1_per_GPa": 2.5, "kinetic_energy_and_motion": "Mg 80%, O 19%"}, {"frequency_cm-1": 286, "symmetry": "B2u", "allowed_in": "neither Raman nor infrared", "gruneisen_parameter": 0.72, "slope_cm-1_per_GPa": 1.2, "kinetic_energy_and_motion": "Mg 85%"}, {"frequency_cm-1": 286, "symmetry": "Eu", "allowed_in": "infrared", "gruneisen_parameter": 0.72, "slope_cm-1_per_GPa": 1.2, "kinetic_energy_and_motion": "Mg 85%, O 15%"}, {"frequency_cm-1": 295, "symmetry": "Eu", "allowed_in": "infrared", "gruneisen_parameter": 1.69, "slope_cm-1_per_GPa": 3.0, "kinetic_energy_and_motion": "Mg 44%, V 27%, O 19%"}, {"frequency_cm-1": 302, "symmetry": "A2u", "allowed_in": "infrared", "gruneisen_parameter": 0.88, "slope_cm-1_per_GPa": 1.6, "kinetic_energy_and_motion": "Mg 89%"}, {"frequency_cm-1": 313, "symmetry": "Eg", "allowed_in": "Raman", "gruneisen_parameter": 0.84, "slope_cm-1_per_GPa": 1.6, "kinetic_energy_and_motion": "Mg 89%"}, {"frequency_cm-1": 319, "symmetry": "B1u", "allowed_in": "neither Raman nor infrared", "gruneisen_parameter": 0.99, "slope_cm-1_per_GPa": 1.9, "kinetic_energy_and_motion": "Mg 93%"}, {"frequency_cm-1": 321, "symmetry": "Eu", "allowed_in": "infrared", "gruneisen_parameter": 1.79, "slope_cm-1_per_GPa": 3.4, "kinetic_energy_and_motion": "Mg 75%, O 22%"}, {"frequency_cm-1": 322, "symmetry": "B1g", "allowed_in": "Raman", "gruneisen_parameter": 2.22, "slope_cm-1_per_GPa": 4.3, "kinetic_energy_and_motion": "Mg 72%, O 28%"}, {"frequency_cm-1": 322, "symmetry": "A1g", "allowed_in": "Raman", "gruneisen_parameter": 2.23, "slope_cm-1_per_GPa": 4.3, "kinetic_energy_and_motion": "Mg 72%, O 28%"}, {"frequency_cm-1": 327, "symmetry": "A2u", "allowed_in": "infrared", "gruneisen_parameter": 0.87, "slope_cm-1_per_GPa": 1.7, "kinetic_energy_and_motion": "Mg 73%"}, {"frequency_cm-1": 334, "symmetry": "A1g", "allowed_in": "Raman", "gruneisen_parameter": 1.55, "slope_cm-1_per_GPa": 3.1, "kinetic_energy_and_motion": "Mg 99%"}, {"frequency_cm-1": 339, "symmetry": "B1g", "allowed_in": "Raman", "gruneisen_parameter": 1.55, "slope_cm-1_per_GPa": 3.1, "kinetic_energy_and_motion": "Mg 99%"}, {"frequency_cm-1": 349, "symmetry": "Eu", "allowed_in": "infrared", "gruneisen_parameter": 1.9, "slope_cm-1_per_GPa": 4.0, "kinetic_energy_and_motion": "O 78%, Mg 19%; stretches Mg–O"}, {"frequency_cm-1": 353, "symmetry": "A2g", "allowed_in": "neither Raman nor infrared", "gruneisen_parameter": 1.82, "slope_cm-1_per_GPa": 3.8, "kinetic_energy_and_motion": "O 87%; stretches Mg–O"}, {"frequency_cm-1": 365, "symmetry": "B2g", "allowed_in": "Raman", "gruneisen_parameter": 1.36, "slope_cm-1_per_GPa": 3.0, "kinetic_energy_and_motion": "Mg 98%"}, {"frequency_cm-1": 368, "symmetry": "Eu", "allowed_in": "infrared", "gruneisen_parameter": 1.33, "slope_cm-1_per_GPa": 2.9, "kinetic_energy_and_motion": "Mg 92%"}, {"frequency_cm-1": 368, "symmetry": "Eg", "allowed_in": "Raman", "gruneisen_parameter": 1.41, "slope_cm-1_per_GPa": 3.1, "kinetic_energy_and_motion": "Mg 99%"}, {"frequency_cm-1": 369, "symmetry": "B2u", "allowed_in": "neither Raman nor infrared", "gruneisen_parameter": 1.4, "slope_cm-1_per_GPa": 3.1, "kinetic_energy_and_motion": "Mg 99%"}, {"frequency_cm-1": 371, "symmetry": "A2g", "allowed_in": "neither Raman nor infrared", "gruneisen_parameter": 1.44, "slope_cm-1_per_GPa": 3.2, "kinetic_energy_and_motion": "Mg 97%"}, {"frequency_cm-1": 379, "symmetry": "A2u", "allowed_in": "infrared", "gruneisen_parameter": 2.44, "slope_cm-1_per_GPa": 5.5, "kinetic_energy_and_motion": "O 61%, Mg 39%; stretches Mg–O"}, {"frequency_cm-1": 381, "symmetry": "Eu", "allowed_in": "infrared", "gruneisen_parameter": 1.56, "slope_cm-1_per_GPa": 3.5, "kinetic_energy_and_motion": "Mg 66%, O 22%"}, {"frequency_cm-1": 390, "symmetry": "Eu", "allowed_in": "infrared", "gruneisen_parameter": 2.25, "slope_cm-1_per_GPa": 5.3, "kinetic_energy_and_motion": "O 56%, Mg 43%; stretches Mg–O"}, {"frequency_cm-1": 392, "symmetry": "B2g", "allowed_in": "Raman", "gruneisen_parameter": 2.31, "slope_cm-1_per_GPa": 5.4, "kinetic_energy_and_motion": "O 65%, Mg 35%; stretches Mg–O"}, {"frequency_cm-1": 399, "symmetry": "B2u", "allowed_in": "neither Raman nor infrared", "gruneisen_parameter": 2.33, "slope_cm-1_per_GPa": 5.5, "kinetic_energy_and_motion": "O 73%, Mg 27%; stretches Mg–O"}, {"frequency_cm-1": 400, "symmetry": "Eg", "allowed_in": "Raman", "gruneisen_parameter": 2.37, "slope_cm-1_per_GPa": 5.7, "kinetic_energy_and_motion": "O 72%, Mg 28%; stretches Mg–O"}, {"frequency_cm-1": 401, "symmetry": "B2g", "allowed_in": "Raman", "gruneisen_parameter": 1.59, "slope_cm-1_per_GPa": 3.8, "kinetic_energy_and_motion": "Mg 65%, O 35%"}, {"frequency_cm-1": 406, "symmetry": "A2u", "allowed_in": "infrared", "gruneisen_parameter": 1.71, "slope_cm-1_per_GPa": 4.1, "kinetic_energy_and_motion": "Mg 97%"}, {"frequency_cm-1": 407, "symmetry": "A2g", "allowed_in": "neither Raman nor infrared", "gruneisen_parameter": 2.31, "slope_cm-1_per_GPa": 5.6, "kinetic_energy_and_motion": "O 74%, Mg 26%; stretches Mg–O"}, {"frequency_cm-1": 409, "symmetry": "Eu", "allowed_in": "infrared", "gruneisen_parameter": 1.8, "slope_cm-1_per_GPa": 4.4, "kinetic_energy_and_motion": "O 88%; stretches Mg–O"}, {"frequency_cm-1": 415, "symmetry": "Eu", "allowed_in": "infrared", "gruneisen_parameter": 1.7, "slope_cm-1_per_GPa": 4.2, "kinetic_energy_and_motion": "Mg 77%, O 23%"}, {"frequency_cm-1": 417, "symmetry": "B1g", "allowed_in": "Raman", "gruneisen_parameter": 1.79, "slope_cm-1_per_GPa": 4.5, "kinetic_energy_and_motion": "O 97%"}, {"frequency_cm-1": 418, "symmetry": "A1g", "allowed_in": "Raman", "gruneisen_parameter": 1.43, "slope_cm-1_per_GPa": 3.6, "kinetic_energy_and_motion": "Mg 81%, O 19%"}, {"frequency_cm-1": 425, "symmetry": "A2u", "allowed_in": "infrared", "gruneisen_parameter": 2.08, "slope_cm-1_per_GPa": 5.3, "kinetic_energy_and_motion": "O 84%; stretches Mg–O"}, {"frequency_cm-1": 426, "symmetry": "B2u", "allowed_in": "neither Raman nor infrared", "gruneisen_parameter": 2.09, "slope_cm-1_per_GPa": 5.3, "kinetic_energy_and_motion": "O 85%; stretches Mg–O"}, {"frequency_cm-1": 430, "symmetry": "Eu", "allowed_in": "infrared", "gruneisen_parameter": 2.01, "slope_cm-1_per_GPa": 5.2, "kinetic_energy_and_motion": "O 78%, Mg 21%; stretches Mg–O"}, {"frequency_cm-1": 433, "symmetry": "Eg", "allowed_in": "Raman", "gruneisen_parameter": 1.98, "slope_cm-1_per_GPa": 5.1, "kinetic_energy_and_motion": "O 89%; stretches Mg–O"}, {"frequency_cm-1": 440, "symmetry": "A2u", "allowed_in": "infrared", "gruneisen_parameter": 1.94, "slope_cm-1_per_GPa": 5.1, "kinetic_energy_and_motion": "O 90%; stretches Mg–O"}, {"frequency_cm-1": 440, "symmetry": "Eu", "allowed_in": "infrared", "gruneisen_parameter": 1.72, "slope_cm-1_per_GPa": 4.5, "kinetic_energy_and_motion": "O 91%; stretches Mg–O"}, {"frequency_cm-1": 446, "symmetry": "B1u", "allowed_in": "neither Raman nor infrared", "gruneisen_parameter": 1.88, "slope_cm-1_per_GPa": 5.0, "kinetic_energy_and_motion": "O 93%; stretches Mg–O"}, {"frequency_cm-1": 460, "symmetry": "A1g", "allowed_in": "Raman", "gruneisen_parameter": 1.5, "slope_cm-1_per_GPa": 4.1, "kinetic_energy_and_motion": "O 96%"}, {"frequency_cm-1": 466, "symmetry": "Eu", "allowed_in": "infrared", "gruneisen_parameter": 1.86, "slope_cm-1_per_GPa": 5.2, "kinetic_energy_and_motion": "O 79%; stretches Mg–O"}, {"frequency_cm-1": 470, "symmetry": "B1g", "allowed_in": "Raman", "gruneisen_parameter": 1.5, "slope_cm-1_per_GPa": 4.2, "kinetic_energy_and_motion": "O 97%"}, {"frequency_cm-1": 475, "symmetry": "B2g", "allowed_in": "Raman", "gruneisen_parameter": 1.45, "slope_cm-1_per_GPa": 4.1, "kinetic_energy_and_motion": "O 99%; stretches Mg–O"}, {"frequency_cm-1": 484, "symmetry": "Eg", "allowed_in": "Raman", "gruneisen_parameter": 1.42, "slope_cm-1_per_GPa": 4.1, "kinetic_energy_and_motion": "O 100%; stretches Mg–O"}, {"frequency_cm-1": 493, "symmetry": "A2g", "allowed_in": "neither Raman nor infrared", "gruneisen_parameter": 1.39, "slope_cm-1_per_GPa": 4.1, "kinetic_energy_and_motion": "O 100%; stretches Mg–O"}, {"frequency_cm-1": 494, "symmetry": "B2u", "allowed_in": "neither Raman nor infrared", "gruneisen_parameter": 1.39, "slope_cm-1_per_GPa": 4.1, "kinetic_energy_and_motion": "O 100%; stretches Mg–O"}, {"frequency_cm-1": 498, "symmetry": "A2u", "allowed_in": "infrared", "gruneisen_parameter": 1.68, "slope_cm-1_per_GPa": 5.0, "kinetic_energy_and_motion": "O 93%; stretches Mn–O"}, {"frequency_cm-1": 498, "symmetry": "Eu", "allowed_in": "infrared", "gruneisen_parameter": 1.72, "slope_cm-1_per_GPa": 5.1, "kinetic_energy_and_motion": "O 87%; stretches Mg–O"}, {"frequency_cm-1": 531, "symmetry": "Eu", "allowed_in": "infrared", "gruneisen_parameter": 1.26, "slope_cm-1_per_GPa": 4.0, "kinetic_energy_and_motion": "O 94%"}, {"frequency_cm-1": 532, "symmetry": "A2u", "allowed_in": "infrared", "gruneisen_parameter": 1.72, "slope_cm-1_per_GPa": 5.5, "kinetic_energy_and_motion": "O 85%"}, {"frequency_cm-1": 541, "symmetry": "A2u", "allowed_in": "infrared", "gruneisen_parameter": 1.34, "slope_cm-1_per_GPa": 4.3, "kinetic_energy_and_motion": "O 94%"}, {"frequency_cm-1": 572, "symmetry": "B2g", "allowed_in": "Raman", "gruneisen_parameter": 0.93, "slope_cm-1_per_GPa": 3.2, "kinetic_energy_and_motion": "O 68%, Mg 32%"}, {"frequency_cm-1": 576, "symmetry": "Eu", "allowed_in": "infrared", "gruneisen_parameter": 0.98, "slope_cm-1_per_GPa": 3.4, "kinetic_energy_and_motion": "O 81%, Mg 16%"}, {"frequency_cm-1": 594, "symmetry": "Eu", "allowed_in": "infrared", "gruneisen_parameter": 0.87, "slope_cm-1_per_GPa": 3.1, "kinetic_energy_and_motion": "O 73%, Mg 24%"}, {"frequency_cm-1": 615, "symmetry": "A1g", "allowed_in": "Raman", "gruneisen_parameter": 1.05, "slope_cm-1_per_GPa": 3.9, "kinetic_energy_and_motion": "O 82%, Mg 18%"}, {"frequency_cm-1": 631, "symmetry": "A1g", "allowed_in": "Raman", "gruneisen_parameter": 0.9, "slope_cm-1_per_GPa": 3.4, "kinetic_energy_and_motion": "O 74%, Mg 26%"}, {"frequency_cm-1": 635, "symmetry": "B1g", "allowed_in": "Raman", "gruneisen_parameter": 0.92, "slope_cm-1_per_GPa": 3.5, "kinetic_energy_and_motion": "O 75%, Mg 25%"}], "bulk_modulus_GPa": 167, "percent_change_of_axes_for_1_percent_of_volume": {"a": 0.33, "c": 0.33}}, "structure": {"cell": {"a": 8.465, "c": 4.233}, "sites": [["Mg", "2e", 0, 0.5, 0.5], ["Mg", "4k", 0.2506, 0.2506, 0.5], ["Mg", "4l", 0.2521, 0, 0], ["Mg", "4n", 0.2492, 0.5, 0], ["Mn", "1b", 0, 0, 0.5], ["V", "1d", 0.5, 0.5, 0.5], ["O", "1a", 0, 0, 0], ["O", "1c", 0.5, 0.5, 0], ["O", "2f", 0, 0.5, 0], ["O", "4j", 0.25, 0.25, 0], ["O", "4m", 0.2568, 0, 0.5], ["O", "4o", 0.2462, 0.5, 0.5]], "relaxed_in": "r²SCAN+U (U = 1.7 eV on Mn and 1 eV on V)", "starting_structure": "a calculated one from the Materials Project"}, "ground_state": {"method": "r²SCAN+U", "program": "dft", "energy_above_hull_meV_per_atom": 20, "magnetic_order": "antiferromagnetic"}, "notes_on_the_results": {"notes": ["A separate calculation of its harmonic spectrum, by frozen waves, found no imaginary mode at its own wavevectors.", "The remaining notes are on the crystal's structure and ground state.", "The lowest calculated mixture of competing phases rests on the fitted energy of Mn, with which that metal's compounds are usually off by 0.1 eV for each of its atoms, and seldom by over 0.3. Alloys and other metal-rich compounds of Mn are left out in r²SCAN+U, and one of them might lower the mixture."]}, "run_times": {"this_property": ["r²SCAN+U relaxation in a fixed cell, 5 runs (64 atoms, 5×5×5 k-mesh, spin-polarised): from 45 s to 3.9 min (both of those: 3 steps) on 16 vCPUs, summing to 8.0 min.", "r²SCAN+U finite-difference Γ-point phonons with their ground state, 3 runs (64 atoms, 36 k-points, spin-polarised): 18 to 29 min each on 16 vCPUs (Intel Xeon), summing to 73 min.", "Together these used 22 vCPU-hours."]}}